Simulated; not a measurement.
{"formula": "Sn2O3", "space_group": "C2/m", "property": "Bader charges", "method": {"name": "r²SCAN+rVV10, with Bader's analysis of the density", "program": "our DFT code", "known_error": "In our tests on over 100 crystals, our DFT code's and VASP's mean charges of an element differed by 0.01 e in the median, and by about 0.3 e at most, in perchlorates, where our DFT code's match a calculation with all the electrons."}, "notes": ["Sites are numbered by element in the order of the structure's list, and are given only where an element's atoms differ by 0.05 e or more.", "A Bader charge is not an oxidation state: in a salt it's usually smaller, and in an alloy it also counts how the atoms share the space.", "Our own script averages the atoms' charges, and gives any maximum of the density on a bond between two like atoms of a non-metal or metalloid to those atoms.", "The values leave out spin–orbit coupling.", "The remaining notes are on the crystal's structure and ground state.", "The gap in r²SCAN+rVV10 is typically 20 to 30% too narrow, by our tests."], "caution": "The crystal's structure or ground state is in some doubt; see the notes after the results.", "values": {"mean_charges_e": {"Sn": 1.96, "O": -1.31}, "charges_of_unlike_sites_e": {"Sn1": 1.38, "Sn2": 2.55}, "mean_basin_volumes_Å3": {"Sn": 16.7, "O": 15.0}}, "structure": {"cell": {"a": 14.534, "b": 3.213, "c": 7.874, "beta": 121.63}, "sites": [["Sn", "4i", 0.1198, 0, 0.359], ["Sn", "4i", 0.3504, 0, 0.1784], ["O", "4i", 0.1342, 0, 0.6418], ["O", "4i", 0.1802, 0, 0.0165], ["O", "4i", 0.4898, 0, 0.7292]], "relaxed_in": "r²SCAN+rVV10", "starting_structure": "a calculated one from the Alexandria database"}, "ground_state": {"method": "r²SCAN+rVV10", "program": "our DFT code", "energy_above_hull_meV_per_atom": 122, "magnetic_order": "none"}, "notes_on_the_results": {"notes": ["The remaining notes are on the crystal's structure and ground state.", "Another structure of this formula, one from OQMD in space group R-3, lies 37 meV per atom below the crystal."]}, "run_times": {"this_property": ["Our DFT code, r²SCAN+rVV10 single point with Bader charges (10 atoms, 225 k-points): 20 s on 4 vCPUs (AMD EPYC)."]}}